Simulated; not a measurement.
{"formula": "Ag3AuZn2", "space_group": "C2/m", "property": "electric field gradients and quadrupole couplings", "method": {"name": "r²SCAN", "program": "dft", "known_error": "These runs use's own PAW data, which differ from the ground state's."}, "notes": ["The gradients are for atoms at rest. Vzz is the tensor's principal value of largest size. A coupling is the size of eQVzz/h, for the isotope's tabulated quadrupole moment Q (Stone, IAEA, INDC(NDS)-0833, 2021). A site's number counts its element's sites in the structure's order.", "Spin–orbit coupling is left out, which can move the gradients at and beside Au. In our tests it moved some heavy elements' by next to nothing, and Bi's in Bi₂Se₃ by over half."], "caution": "Some of these results are doubtful; see the notes after them.", "values": {"sites": {"Ag1": {"Vzz_1e21_V_per_m2": -4.92, "asymmetry": 0.95}, "Ag2": {"Vzz_1e21_V_per_m2": 1.63, "asymmetry": 0.2}, "Ag3": {"Vzz_1e21_V_per_m2": 4.14, "asymmetry": 0.29}, "Au": {"Vzz_1e21_V_per_m2": 7.38, "asymmetry": 0.4, "Vzz_axis": "along its bonds to Ag and Zn", "isotope": "197Au", "quadrupole_coupling_size_MHz": 97.7, "highest_NQR_line_MHz": 50.1}, "Zn1": {"Vzz_1e21_V_per_m2": 2.43, "asymmetry": 0.5, "isotope": "67Zn", "quadrupole_coupling_size_MHz": 7.18, "highest_NQR_line_MHz": 2.06}, "Zn2": {"Vzz_1e21_V_per_m2": 5.85, "asymmetry": 0.34, "isotope": "67Zn", "quadrupole_coupling_size_MHz": 17.3, "highest_NQR_line_MHz": 5.07}}}, "structure": {"cell": {"a": 18.422, "b": 4.543, "c": 4.904, "beta": 103.69}, "sites": [["Ag", "4i", 0.0393, 0, 0.2798], ["Ag", "4i", 0.2863, 0, 0.9238], ["Ag", "4i", 0.368, 0, 0.5104], ["Au", "4i", 0.1244, 0, 0.8444], ["Zn", "4i", 0.2049, 0, 0.3891], ["Zn", "4i", 0.4441, 0, 0.1015]], "relaxed_in": "r²SCAN", "starting_structure": "a calculated one from the Alexandria database"}, "ground_state": {"method": "r²SCAN", "program": "dft", "energy_above_hull_meV_per_atom": 55, "magnetic_order": "none"}, "notes_on_the_results": {"notes": ["At Au, a coarser mesh of k-points changes the gradient by 11%.", "By Löwdin's projections in the DFT code, Au's d orbitals hold 9.79 electrons, and dxy + dx²−y² − (dxz + dyz)/2 − dz² is −0.01, with z along the axis of Vzz. These counts move charge from anions to cations, so they compare only between sites with like neighbours, and to about 0.03 electron. A positive imbalance makes Vzz more positive, but uneven p orbitals, which aren't counted, often outweigh it.", "The gradient at Au is less sure than the known error says. Those of linear gold(I) were 11 to 38% too small, and those of square-planar gold(III) up to 1.9 mm/s off, most of all where the measured one is near zero.", "At Ag1, Ag2, Ag3, Zn1 and Zn2, a coarser mesh of k-points may change the gradient by up to a quarter, or by 0.04 × 10²¹ V/m² where it is small.", "Where the asymmetry is near 1, Vzz's sign and axis say little.", "The remaining notes are on the crystal's structure and ground state.", "The crystal's relaxation began in space group P-1 with 12 atoms in the primitive cell, and ended within 0.03 Å of the higher symmetry of space group C2/m."]}, "run_times": {"this_property": ["r²SCAN single point with electric field gradients (12 atoms, 1,056 k-points): 90 s on 16 vCPUs (Intel Xeon).", "r²SCAN single point with electric field gradients on a coarser k-mesh as a check (12 atoms, 540 k-points): 64 s on 16 vCPUs (Intel Xeon).", "r²SCAN single point (12 atoms, 540 k-points): 73 s on 16 vCPUs (Intel Xeon).", "Together these used 61 vCPU-minutes."]}}